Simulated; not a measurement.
{"formula": "InI", "space_group": "Cmcm", "property": "relaxed structure and ground state", "method": {"name": "r²SCAN", "program": "VASP 6.6.1", "in_general": "The crystal is relaxed with density functional theory in VASP, a plane-wave PAW code, using r²SCAN, a meta-GGA functional, with spin. DFT starts from a learned potential's guess (PET-MAD or PET-OMat) where that lies near the starting structure, and from the starting structure too where the guess goes far. A few collinear magnetic orders are tried wherever a moment survives, and the relaxation keeps the starting symmetry unless such an order lowers it. All this is at 0 K, for perfectly ordered crystals, without zero-point energy, spin–orbit coupling, a Hubbard U or long-range dispersion forces. VASP gives the energies, forces and stresses, and our own optimiser moves the atoms and the cell, with the stress corrected for the finite cutoff.", "caveats": ["Spin–orbit coupling, which is left out, may narrow this gap. In our tests on 207 iodides, pooled over methods from PBE and r²SCAN to hybrids and G₀W₀, it took 0.2 eV off the gap in the median, and up to 0.5."]}, "values": {"volume_Å3_per_atom": 37.81, "density_g_per_cm3": 5.31, "formation_energy_eV_per_atom": -0.543, "cohesive_energy_eV_per_atom": 2.37, "band_gap_eV": 1.52, "least_direct_gap_eV": 1.61, "magnetic_order": "none"}, "structure": {"cell": {"a": 4.881, "b": 12.875, "c": 4.813}, "sites": [["In", "4c", 0, 0.1033, 0.25], ["I", "4c", 0, 0.3534, 0.25]], "relaxed_in": "r²SCAN", "starting_structure": "a measured one from the Crystallography Open Database", "before_relaxation": {"space_group": "Cmcm", "cell": {"a": 4.763, "b": 12.781, "c": 4.909}, "sites": [["In", "4c", 0, 0.1014, 0.25], ["I", "4c", 0, 0.3557, 0.25]]}}, "measured": ["Measured at an unlisted temperature: a = 4.763 Å, b = 12.781 Å and c = 4.909 Å (Meyer and Staffel, Zeitschrift für anorganische und allgemeine Chemie 574, 114, 1989; COD 1541230). The relaxed volume is 1.2% larger. In the measured cell, the relaxed fractional coordinates put every atom within 0.03 Å of its measured place."], "notes_on_the_results": {"notes": ["Relaxed InI: space group Cmcm, 4 atoms in the primitive cell, 37.81 Å³ per atom, 5.31 g/cm³", "Neighbours: In has 5 I (1 at 3.22 and 4 at 3.47 Å) and 2 In at 3.59 Å [2 more I at 4.04 Å]. I has 5 In (1 at 3.22 and 4 at 3.47 Å).", "Formation energy: −0.543 eV per atom, from tetragonal In (space group I4/mmm) and solid I₂ (space group Cmce).", "Cohesive energy: 2.37 eV per atom, from free atoms. The elements' own are In 2.40, I 1.25. These all leave out spin–orbit coupling, which usually lowers a free atom's energy more than a bound one's, and so would probably lower the crystal's cohesive energy by up to about 0.26 eV per atom.", "Magnetism: no moments survive from a start with parallel spins.", "Band gap (r²SCAN): 1.52 eV, indirect, from a point near k = (0.42, 1, 0) to a point near k = (0, 1, 0.33). The least direct gap is 1.61 eV, at a point near k = (0, 1, 0.33). Spin–orbit coupling, which is left out, may narrow this gap. In our tests on 207 iodides, pooled over methods from PBE and r²SCAN to hybrids and G₀W₀, it took 0.2 eV off the gap in the median, and up to 0.5. Here k is in the reciprocal axes of the conventional cell."]}, "run_times": {"this_calculation": ["VASP, r²SCAN single point (4 atoms, 36 k-points, spin-polarised, light settings): 50 s on 4 vCPUs (AMD EPYC).", "The learned potential PET-OMat, finite-difference Hessian to precondition DFT's relaxation, 2 runs (4 atoms): 8 to 9 s each on 4 vCPUs.", "VASP, r²SCAN relaxation, 2 runs (4 atoms): 3.3 min (36 k-points, 5 steps) and 5.3 min (144 k-points, 4 steps) on 4 vCPUs (AMD EPYC).", "VASP, r²SCAN single point with band energies (4 atoms, 75 k-points, bands at 133 k-points): 3.7 min on 4 vCPUs (AMD EPYC).", "Together these used 54 vCPU-minutes."]}}